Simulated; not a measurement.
{"fragment": "SiH2I2", "formula": "SiH2I2", "covered_by": "N(CH3)2*, 6 in the cell, or 3.9 a nm²", "face": "NbSi₂(10-12)", "about": "Part of a network of reactions for the thermal atomic layer deposition of NbSi2 on itself. The slab was cut from the crystal at rev-vdW-DF2's lattice (a = 4.810, c = 6.607 Å), and is 7.6 Å thick, with its lowest 52% of atoms held and Si outermost. In rev-vdW-DF2 it had the lowest surface energy, by only 1 to 3%, of 24 endings of 6 low-index faces that aren't polar, each in its smallest cell, at chemical potentials midway between those of the film's equilibria with its two neighbouring solids. In rev-vdW-DF2's tests of this slab with Cl, CO and an adatom, a finer k-mesh than the energies' moved an energy of adsorption by up to 0.006 eV (0.5%), a wider cell (where the site was the same) by 0.01 eV (1.0%), and more held layers by 0.03 eV (2.5%), where the percentages are of those energies' mean size.", "method": "Plane-wave PAW DFT in our DFT code. rev-vdW-DF2 made the structures and vibrations, from starts that learned potentials proposed, and r²SCAN+rVV10, optB88-vdW and RPBE are single points on those structures. optB88-vdW is close kin to rev-vdW-DF2, so their agreement shows little. RPBE has no dispersion, so it binds large fragments too weakly, to the slab and to each other. A star marks what is adsorbed. Energies are electronic, with no zero-point energy unless they say so. PET-MAD ran with D3 dispersion. The slab is Nb27Si60, with its lowest 45 atoms held, in a cell of 1.53 nm² by 27.5 Å, with a dipole correction. Its k-mesh is 2×2 shifted for structures and 3×3 shifted for energies, which are extrapolated from a Gaussian smearing of 0.2 eV. Each energy had a search for lower electronic states. rev-vdW-DF2's also tested for a magnet, and the other methods have spin only where it found one. In a bond or a structure the slab's atoms are marked (s) and the layer's (l), and z is from the slab's highest atom under the layer alone. Atoms count as bonded within 1.22 times the sum of their covalent radii plus 0.1 Å, and hollows of different stacking aren't told apart. Wavenumbers are with the slab held still, so by the reduced mass the stretch of a bond to one of its atoms is too low, by up to about half where that atom is much the lighter. The layer is held still too, so the stretch of a heavy atom's bond to one of its light atoms can be several times too low. The layer's copies are spectators, and whatever the equation names is added to them. Every structure has that same count, which stay whole on the slab but are arranged anew, and its energy is taken against the layer alone, as its own search arranged it, which needn't be the lowest way. What is added can squeeze the spectators into the rest of a small cell, which can cost more than on a wide face at this coverage. Only a metal atom that is added, bare or in a complex, may bond to spectators, and not if one of its ligands is their like. Any other bond to one counts as another species, and so as another step. Whether such a layer would form, or last at a process's temperature, isn't tested here.", "the_layer_alone_in_rev-vdW-DF2": {"copies_by_their_bonds": {"N to 1 Nb and 1 Si": 3, "N to 1 Si": 3}}, "known_errors": ["Against 9 binding energies of H, O and small molecules on Ru, Rh and Ir, derived from measurements, the mean absolute error was 0.33 eV (29% of the mean size) in rev-vdW-DF2, 0.49 (43%) in r²SCAN+rVV10, 0.33 (29%) in optB88-vdW and 0.29 (25%) in RPBE. In rev-vdW-DF2, all of them were too strong. RPBE's error is mostly that of NH₃ and two alkanes, which it binds too weakly or not at all. In rev-vdW-DF2, 7 differences between them of over 0.2 eV (0.61 on average) were 25% off, and 100% had the right sign. So rev-vdW-DF2 missed our pass mark (0.2 eV and 25%, with differences under 50% off and 85% right in sign). Trends between faces are barely tested. No measured case had a halogen, a precursor or a large ligand, or was on Mo or a compound.", "That check is of clean faces. Among spectators only two values were checked, water's binding among O on Ru and CO's barrier to burning among O on Rh (with 0.44 of a layer, against the measured 0.5), and the mean absolute error was 0.18 eV (20% of the mean size) in rev-vdW-DF2, 0.33 (37%) in r²SCAN+rVV10, 0.18 (21%) in optB88-vdW and 0.27 (30%) in RPBE. These are too few for a pass.", "A lower arrangement may exist. A fragment that is no step's reactant has seldom had such a start.", "Of 161 random states and tops on covered faces, a search twice as long from another seed found one lower by over 0.1 eV for 29 (18%), by 1.12 eV at most, and only a higher one for 25. It found one for 1 of the 2 that had none.", "In 14 random cases with no spin in the narrower cells, VASP's r²SCAN+rVV10 gave the saddles' heights over their two ends within 0.008 eV of this program's on average (1.0% of their mean size), and 0.04 eV at worst."], "search": "The learned potential PET-MAD relaxed 56 starts, and then 32 changes to the lowest. The starts brought the free molecule down onto the layer or into a hole in it, or took its poses from the clean face, so a lower form may lie behind a barrier. Some were set aside, as it broke up (7 starts); two spectators came within bonding distance (2 starts); one of the slab's atoms left its site (2 starts). Another learned potential relaxed the lowest again. DFT relaxed 5 of the proposed structures.", "reaction": "SiH2I2(g) → SiH2I2*", "its_energy_eV": {"covered": {"rev-vdW-DF2": -0.38, "r²SCAN+rVV10": -0.39, "optB88-vdW": -0.51, "RPBE": 0.41, "range": "0.92 eV, 218% of their mean size (0.13 eV without RPBE)", "signs": "differ, but only by RPBE's"}, "clean": {"rev-vdW-DF2": -1.57, "r²SCAN+rVV10": -1.6, "optB88-vdW": -1.5, "RPBE": -0.36}}, "rise_from_the_clean_face_eV": {"rev-vdW-DF2": 1.18, "r²SCAN+rVV10": 1.22, "optB88-vdW": 0.99, "RPBE": 0.77, "range": "0.45 eV, 43% of their mean size (0.23 eV without RPBE)", "signs": "agree"}, "in_rev-vdW-DF2": {"bonded": "it lies clear of the slab", "bonded_on_the_clean_face": "I to 2 Nb and 1 Si; Si to 1 Si; I to 1 Nb", "bonds_to_the_slab_Å": "none, and the nearest contact is 3.53 Å", "own_bonds_Å": {"I1–Si2": 2.46, "Si2–H3": 1.49, "Si2–H4": 1.49, "Si2–I5": 2.46}, "bader_charge_e": 0.01, "bader_charges_e": {"I1": -0.51, "Si2": 2.27, "H3": -0.62, "H4": -0.62, "I5": -0.52}, "work_function_eV": {"the_layer_alone": 3.46, "with_it": 3.57}, "wavenumbers_cm-1": "7 17 20 26 27 82 87 310 373 505 639 754 894 2154 2192", "to_the_nearest_spectators_Å": ["Si2–H(l) 2.97", "I5–H(l) 3.26", "I1–H(l) 3.32"], "structure_Å": "I1 0.00 0.00 5.04; Si2 -1.44 -1.84 4.28; H3 -0.73 -3.12 4.56; H4 -1.74 -1.67 2.83; I5 -3.56 -1.88 5.51; H(l) 0.46 -2.71 2.17; H(l) -4.56 -1.82 2.41; H(l) -1.35 1.46 2.37"}, "notes": ["SiH2I2* is bound differently on the clean face (I to 2 Nb and 1 Si; Si to 1 Si; I to 1 Nb), so the two faces' values are of unlike states."], "doubts": ["Some of these results are doubtful; see the notes after them."], "notes_on_the_results": {"doubts": ["In rev-vdW-DF2 1 of 5 starts of SiH2I2* didn't stay as they were. The lowest of those became SiH2I* + I*, 0.64 eV above the given state, which may be short-lived.", "On PET-MAD 9 of 56 starts of SiH2I2* broke up, so it may split where it reaches the slab, as most of those starts put it in a ready hole in the layer. Its state is only the lowest that stayed whole.", "In rev-vdW-DF2 3 of 5 starts of SiH2I2* on the clean face didn't stay as they were. The lowest of those became SiHI* + H* + I*, 0.62 eV below the given state, which may be short-lived.", "On PET-MAD 29 of 112 starts of SiH2I2* on the clean face broke up, so it may split as it lands. Its state is only the lowest that stayed whole."]}, "run_times": ["a search for a fragment's layers with the learned potential PET-MAD (195 atoms): 8,173 s on 16 vCPUs (AMD EPYC).", "anneals by molecular dynamics, and relaxations with a learned potential, and not DFT (141 atoms): 118 s on one shared H100.", "relaxations with a learned potential, and not DFT, 2 runs (141 to 146 atoms): 2 s each on one shared H100.", "rev-vdW-DF2 relaxation of a slab in our DFT code, 10 runs (141 to 146 atoms): 140 to 1,002 s each on 16 vCPUs (AMD EPYC, Intel Xeon).", "rev-vdW-DF2 single point on a slab in our DFT code, with a search for lower electronic states, 5 runs (141 to 146 atoms): 49 to 735 s each on 16 vCPUs (AMD EPYC, Intel Xeon).", "a search for a fragment's poses with the learned potential PET-MAD (92 atoms): 843 s on 16 vCPUs (AMD EPYC).", "a search for a fragment's poses among spectators with the learned potential PET-MAD (146 atoms): 1,818 s on 16 vCPUs (Intel Xeon).", "r²SCAN+rVV10 single point on a slab in our DFT code, with a search for lower electronic states, 3 runs (141 to 146 atoms): 255 to 457 s each on 16 vCPUs (AMD EPYC, Intel Xeon).", "optB88-vdW single point on a slab in our DFT code, with a search for lower electronic states, 3 runs (141 to 146 atoms): 59 to 99 s each on 16 vCPUs (AMD EPYC, Intel Xeon).", "RPBE single point on a slab in our DFT code, with a search for lower electronic states, 3 runs (141 to 146 atoms): 41 to 53 s each on 16 vCPUs (AMD EPYC).", "rev-vdW-DF2 force constants of an adsorbate by finite differences in our DFT code (146 atoms): 368 s on 16 vCPUs (AMD EPYC).", "rev-vdW-DF2 relaxation with a molecule's height held in our DFT code, with the learned potential PET-MAD choosing the steps, 2 runs (146 atoms): 425 to 487 s each on 16 vCPUs (Intel Xeon)."]}